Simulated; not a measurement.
{"formula": "AlC3NS2Cl5", "space_group": "P-1", "property": "electric field gradients and quadrupole couplings", "method": {"name": "r²SCAN+rVV10", "program": "dft", "known_error": "In our tests on 74 crystals, 83 quadrupole couplings of various elements lay typically 10% from the measured ones, and within 25% four times in five, though small ones can be far off."}, "notes": ["The gradients are for atoms at rest. Vzz is the tensor's principal value of largest size. A coupling is the size of eQVzz/h, for the isotope's tabulated quadrupole moment Q (Stone, IAEA, INDC(NDS)-0833, 2021). A site's number counts its element's sites in the structure's order."], "caution": "The crystal's structure or ground state is in some doubt; see the notes after the results.", "values": {"sites": {"Al": {"Vzz_1e21_V_per_m2": 0.83, "asymmetry": 0.49, "isotope": "27Al", "quadrupole_coupling_size_MHz": 2.93, "highest_NQR_line_MHz": 0.843}, "C1": {"Vzz_1e21_V_per_m2": -1.71, "asymmetry": 0.48}, "C2": {"Vzz_1e21_V_per_m2": -2.16, "asymmetry": 0.68}, "C3": {"Vzz_1e21_V_per_m2": -1.91, "asymmetry": 0.21}, "N": {"Vzz_1e21_V_per_m2": -8.65, "asymmetry": 0.05, "isotope": "14N", "quadrupole_coupling_size_MHz": 4.27, "highest_NQR_line_MHz": 3.26}, "S1": {"Vzz_1e21_V_per_m2": 17.5, "asymmetry": 0.19, "isotope": "33S", "quadrupole_coupling_size_MHz": 29.4, "highest_NQR_line_MHz": 14.8}, "S2": {"Vzz_1e21_V_per_m2": 15.2, "asymmetry": 0.56, "isotope": "33S", "quadrupole_coupling_size_MHz": 25.4, "highest_NQR_line_MHz": 13.4}, "Cl1": {"Vzz_1e21_V_per_m2": 11.7, "asymmetry": 0.12, "Vzz_axis": "towards a neighbouring Al", "isotope": "35Cl", "quadrupole_coupling_size_MHz": 23.2, "highest_NQR_line_MHz": 11.6}, "Cl2": {"Vzz_1e21_V_per_m2": 37.9, "asymmetry": 0.18, "Vzz_axis": "towards a neighbouring C", "isotope": "35Cl", "quadrupole_coupling_size_MHz": 74.9, "highest_NQR_line_MHz": 37.6}, "Cl3": {"Vzz_1e21_V_per_m2": 10.7, "asymmetry": 0.16, "Vzz_axis": "towards a neighbouring Al", "isotope": "35Cl", "quadrupole_coupling_size_MHz": 21.1, "highest_NQR_line_MHz": 10.6}, "Cl4": {"Vzz_1e21_V_per_m2": 9.59, "asymmetry": 0.34, "Vzz_axis": "towards a neighbouring Al", "isotope": "35Cl", "quadrupole_coupling_size_MHz": 18.9, "highest_NQR_line_MHz": 9.65}, "Cl5": {"Vzz_1e21_V_per_m2": 11.5, "asymmetry": 0.17, "Vzz_axis": "towards a neighbouring Al", "isotope": "35Cl", "quadrupole_coupling_size_MHz": 22.8, "highest_NQR_line_MHz": 11.4}}}, "structure": {"cell": {"a": 6.973, "b": 7.133, "c": 11.359, "alpha": 105.89, "beta": 101.88, "gamma": 98.92}, "sites": [["Al", "2i", 0.2002, 0.2049, 0.3096], ["C", "2i", 0.3285, 0.4844, 0.9056], ["C", "2i", 0.3445, 0.6026, 0.0307], ["C", "2i", 0.4845, 0.3828, 0.8768], ["N", "2i", 0.1719, 0.4638, 0.8086], ["S", "2i", 0.1781, 0.3329, 0.6747], ["S", "2i", 0.4435, 0.2482, 0.7203], ["Cl", "2i", 0.0863, 0.9381, 0.8226], ["Cl", "2i", 0.1641, 0.7244, 0.0667], ["Cl", "2i", 0.2143, 0.5046, 0.4224], ["Cl", "2i", 0.2424, 0.0258, 0.4356], ["Cl", "2i", 0.4384, 0.2074, 0.2172]], "relaxed_in": "r²SCAN+rVV10", "starting_structure": "a measured one from the Crystallography Open Database"}, "ground_state": {"method": "r²SCAN+rVV10", "program": "dft", "energy_above_hull_meV_per_atom": 92, "magnetic_order": "none"}, "notes_on_the_results": {"notes": ["By Löwdin's projections, Cl1's p orbital along the axis of Vzz holds 1.72 electrons, and the two across it 1.91 each on average; Cl2's p orbital along the axis of Vzz holds 1.21 electrons, and the two across it 1.90 each on average; Cl5's p orbital along the axis of Vzz holds 1.72 electrons, and the two across it 1.91 each on average. These counts move charge from anions to cations, so they compare only between sites with like neighbours, and to about 0.03 electron. In our tests such counts followed large changes of a gradient, but not always those of about 10%.", "The remaining notes are on the crystal's structure and ground state.", "In our tests on crystals of molecules, so narrow a gap in r²SCAN+rVV10 was typically 25 to 40% narrower than HSE06's, which may itself be too narrow."]}, "run_times": {"this_property": ["r²SCAN+rVV10 single point with electric field gradients (24 atoms, 84 k-points): 49 s on 16 vCPUs (Intel Xeon).", "r²SCAN+rVV10 single point (24 atoms, 84 k-points): 60 s on 16 vCPUs (Intel Xeon).", "Together these used 29 vCPU-minutes."]}}